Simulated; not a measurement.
{"formula": "WSeS", "space_group": "P-3m1", "property": "point defect", "of": {"defect": "N on Se's site"}, "method": {"name": "r²SCAN+rVV10 supercell at one k-point, searched from several starting structures in PBEsol, corrected for its size, and set against HSE06's band edges", "program": "VASP 6.6.1, with our DFT code for the band edges and the permittivity, and pydefect 0.10.1 for the correction", "known_error": "Twenty-four acceptors' levels were 0.26 eV from measured ones on average, and mostly too deep; formation energies were 0.5 eV off for Schottky and Frenkel pairs, nearly all in halides, and a like calculation of neutral oxygen vacancies was 0.8 eV off."}, "notes": ["Charges from +1 to −1 were calculated, in a supercell of 54 atoms whose images lie 9.7 Å apart. There, at one mean-value k-point, away from Γ, VASP relaxed six defect structures with PBEsol, and then, with r²SCAN+rVV10, the best at each charge that the defect held. A relaxation stops, often at its first step in the second functional, once it is predicted to gain under 4 meV more in the first or 8 meV in the second, and that gain is counted. One that runs out of steps may have up to 50 meV left. The size correction (after Kumagai and Oba) uses a static permittivity of 5.9 to 14.1 by axis.", "N₂ is taken as no richer than at 1000 K and 1 bar, and all else is at 0 K."], "caution": "Some of these results are doubtful; see the notes after them.", "values": {"host_band_gap_eV": 1.39, "stable_charges": [0, -1], "transition_levels": [{"charges": "0/-1", "above_valence_band_eV": 0.21, "below_conduction_band_eV": 1.18, "kind": "probably a shallow acceptor"}], "formation_energy_with_fermi_level_at_valence_band_top_eV": {"0": 1.26, "-1": 1.47}, "formation_energy_with_fermi_level_in_mid_gap_eV": 0.77, "growth_for_these_energies": {"favours_the_defect": "most", "chemical_potentials_from_elements_at_0_K_eV": {"N": -1.03, "Se": -0.9}, "in_equilibrium_with": ["the phases into which the crystal would decompose, in its place", "N₂ gas at 1000 K and 1 bar", "solid WS₂ from the Materials Project", "solid WN from OQMD"]}, "unpaired_electrons": {"0": 1, "-1": 0}}, "structure": {"cell": {"a": 3.234, "c": 12.83}, "sites": [["W", "2d", "1/3", "2/3", 0.2402], ["Se", "2d", "1/3", "2/3", 0.6274], ["S", "2d", "1/3", "2/3", 0.879]], "relaxed_in": "r²SCAN+rVV10", "starting_structure": "a calculated one from the Materials Project"}, "ground_state": {"method": "r²SCAN+rVV10", "program": "our DFT code", "energy_above_hull_meV_per_atom": 11, "magnetic_order": "none"}, "notes_on_the_results": {"notes": ["Aligned by the mean electrostatic potential, HSE06's valence-band top lies 0.21 eV below r²SCAN+rVV10's, and its conduction-band bottom 0.19 eV above r²SCAN+rVV10's, whose gap is 0.99 eV with the supercell's settings. These values leave out spin–orbit coupling, which narrows the ground state's gap by 0.05 eV. Unless it is said below, a deep level stays put while those edges move, so its depth changes by that edge's shift.", "At a charge of 0 the hole has a wide orbital made of the band's own states, so that hole's energy is counted from the valence-band top, and moves with it from r²SCAN to HSE06.", "At a charge of −1, it has 3 W at 2.03 Å, where Se had 3 W at 2.52 Å, and lies 0.6 Å off the site. At a charge of 0, with one unpaired electron and 51% of the atoms' spin on three W and one N, it has 3 W at 2.02 Å, where Se had 3 W at 2.52 Å, and lies 0.7 Å off the site.", "These energies put the crystal 11 meV per atom above its competing phases of other formulas, which is within the functional's error, so it is taken as level with them, which narrows the chemical potentials' range or fixes them.", "The following capture's numbers are only for information, and aren't settled, since a carrier has a wide orbital, which so small a cell confines. At a charge of 0 the defect can capture an electron from the conduction-band bottom, which frees 1.18 eV. The atoms then move, by 1.5 amu^½ Å in mass-weighted distance, and give 0.04 eV to phonons, so the emission peaks at 1.14 eV. They relax too little within the cell for the phonons' energy to be told from noise, but by a classical estimate the band is 0.11 eV wide at half its height at 300 K. As it came, that energy is 49 meV, for a Huang–Rhys factor of 0.9, which is only for information. The two states' parabolas cross 7.5 eV up, which is the classical barrier to capture without light. Any error in HSE06's gap passes into these energies.", "These further numbers aren't settled. At a charge of 0 the search for a trapped hole found one that is bound by 0.41 eV, but only 13% of it lies on its leading atom. The distortion that traps the hole costs 0.06 eV, so that its light would peak at 0.92 eV.", "The level (0/−1) is probably shallow, since nearly all of its depth is the correction for the cell's size. Only the nearest neighbours are listed, so longer bonds may be left out.", "The remaining notes are on the crystal's structure and ground state.", "Only estimates put some other structures of this formula higher, so one may still be lower. They rest on stored DFT results in VASP's r²SCAN+rVV10, shifted by a fit to the scale of our DFT code's r²SCAN+rVV10. Only the shift depends on structures that a learned potential relaxed.", "At its size, the gap in r²SCAN+rVV10 is typically 20 to 40% too narrow, by our tests, and can be under half the real one."]}, "run_times": {"this_property": ["Our DFT code, r²SCAN single point, 2 runs (6 atoms): 6 s (98 k-points) and 8 s (432 k-points) on 4 vCPUs (AMD EPYC).", "Our DFT code, r²SCAN single point with band energies, 4 runs (6 atoms): from 5 s (225 k-points, bands at 4 k-points) to 11 s (98 k-points, bands at 96 k-points) on 4 vCPUs (AMD EPYC), summing to 30 s.", "Our DFT code, HSE06 single point with band energies (6 atoms, 225 k-points, bands at 4 k-points): 71 s on 16 vCPUs (Intel Xeon).", "Our DFT code, r²SCAN DFPT Γ-point phonons, permittivity and Born charges with their ground state (6 atoms, 225 k-points, further k-points of its own for the field's response): 32 s on 4 vCPUs (AMD EPYC 9R45).", "pydefect, finite-size charge corrections, 11 runs: 2 to 4 s each on 4 vCPUs, summing to 31 s.", "Its runs, timed or not, include those on the perfect crystal, and any on an element, but not those behind its hull of competing phases."]}}